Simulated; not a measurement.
{"formula": "Rb2AgPbF6", "space_group": "Fm-3m", "property": "electric field gradients and quadrupole couplings", "method": {"name": "r²SCAN", "program": "dft", "known_error": "In our tests on 74 crystals, 83 quadrupole couplings of various elements lay typically 10% from the measured ones, and within 25% four times in five, though small ones can be far off."}, "notes": ["The gradients are for atoms at rest. Vzz is the tensor's principal value of largest size.", "Spin–orbit coupling is left out, which can move the gradients at and beside Pb. In our tests it moved some heavy elements' by next to nothing, and Bi's in Bi₂Se₃ by over half."], "caution": "The crystal's structure or ground state is in some doubt; see the notes after the results.", "values": {"sites": {"Rb": {"Vzz_1e21_V_per_m2": 0.0}, "Ag": {"Vzz_1e21_V_per_m2": 0.0}, "Pb": {"Vzz_1e21_V_per_m2": 0.0}, "F": {"Vzz_1e21_V_per_m2": 9.37, "asymmetry": 0.0, "Vzz_axis": "along ⟨100⟩ (along its bonds to Ag and Pb)"}}}, "structure": {"cell": {"a": 9.11}, "sites": [["Rb", "8c", 0.25, 0.25, 0.25], ["Ag", "4a", 0, 0, 0], ["Pb", "4b", 0.5, 0.5, 0.5], ["F", "24e", 0.2489, 0, 0]], "relaxed_in": "r²SCAN", "starting_structure": "a calculated one from the Open Quantum Materials Database"}, "ground_state": {"method": "r²SCAN", "program": "dft", "energy_above_hull_meV_per_atom": 31, "magnetic_order": "none"}, "notes_on_the_results": {"notes": ["Among the atoms of F, Vzz lies along 3 different directions.", "By Löwdin's projections, F's p orbital along the axis of Vzz holds 1.79 electrons, and the two across it 1.95 each on average. These counts move charge from anions to cations, so they compare only between sites with like neighbours, and to about 0.03 electron. In our tests an imbalance of under 0.2 electron followed the gradient poorly.", "The remaining notes are on the crystal's structure and ground state.", "In our runs, under 1% of the halogen-rich crystals that began from a measured structure were metals without moments. So the real crystal may distort, split its valences or take moments, and have a gap, though HSE06 seldom opened one in such a metal's own structure."]}, "run_times": {"this_property": ["r²SCAN single point with electric field gradients (10 atoms, 13×13×13 k-mesh): 8 s on 16 vCPUs (Intel Xeon).", "r²SCAN single point with electric field gradients (10 atoms, 1,024 k-points): 19 s on 4 vCPUs (Intel Xeon).", "r²SCAN single point (10 atoms, 8×8×8 k-mesh): 6 s on 4 vCPUs (AMD EPYC).", "Together these used 3.8 vCPU-minutes."]}}